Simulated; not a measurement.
{"material": "amorphous SiO₂/largely crystalline HfO₂ with an oxide layer of 50% Ba and 50% La, at 3.6×10¹⁴ cations/cm²", "family": "thinner and thicker dipole layers between amorphous silica and largely crystalline hafnia", "design": {"dopant": "La", "codopant": "Ba", "share": 50, "cations": 4}, "added_cations_1e14_per_cm2": {"Ba": 1.81, "La": 1.81}, "method": "Learned potentials made this structure. NEP89 quenched the two films, and PET-MAD relaxed them, and then, with every mass set to 25 u, melted the middle of the stack at 5000 K, held it at 3200 K for 4.5 ps, cooled it to 1400 K in 9 ps and then to 100 K, and relaxed it. r²SCAN at 500 eV (PAW, Γ point, dipole correction) then relaxed it for up to 12 steps, towards 0.12 eV/Å. Atoms tagged 0 stayed where the potentials put them, and those tagged 2 moved as one body. The undoped stacks' and crystalline oxides' values were calculated beforehand in the DFT code, with the same PAW files. A threshold shift is the vacuum step of a blank, which is the same stack with a layer of HfO₂, less this stack's. The blank's layer has as many cations as this one. What HSE06 adds to the blank is taken from a blank with eight. No cell was tested for whether bonds still join the silica to the hafnia.", "check_against_measurements": "At this dose the method failed its check. With La, Al and Y, mean shifts from the blank were 0.165 V off, where predicting no shift gives 0.166, though the three came out in the measured order. From the stack with no layer, which wasn't the check's zero, they were 0.05 V off. The measured values were interpolated or scaled from other doses, and the other elements and quantities are unchecked at this one. No measured shift was compared for Ba. Measured with La alone, in other stacks: −55 mV for each 10¹⁴/cm² (Suarez-Segovia et al., IEEE Electron Device Letters), and −0.35 V from a cap of unknown dose (Sato et al., VLSI Symposium 2008).", "limits": "There is no silicon channel, gate metal or fixed charge, and the layer was put at the interface by hand. The potentials have no explicit long-range electrostatics. PET-MAD's energies favour large dipoles more than r²SCAN's do, so it probably exaggerates differences between layers. The slab's free faces can set its gap. The melt's height is fixed by an assumed volume for each oxide, which the added thickness mostly repeats.", "note": "This is one small glass. Its step scatters from glass to glass by 0.6 to 1.2 V, depending on the layer, so only the mean of many is a prediction. A state's shares are as the DFT code divides it among the atoms, and another division would give other shares.", "zero_of_the_shifts": "The blank only adds HfO₂ to HfO₂, which should shift nothing, yet its vacuum step lies 0.21 ± 0.05 V from that of the stack with no layer, for an unknown cause. So the zero of these shifts is unsure by about that much, and those from the blank were mostly more negative than the measured ones.", "threshold_shift_of_all_cells_V": {"mean": -0.642, "standard_error": 0.069, "cells": 128, "mean_from_the_stack_with_no_layer": -0.429}, "r2SCAN": {"vacuum_step_hafnia_less_silica_eV": -0.449, "slab_gap_eV": 4.278, "highest_filled_state_shares": {"O": 0.95, "Si": 0.0, "Hf": 0.03, "La": 0.01, "Ba": 0.01}, "lowest_empty_state_shares": {"O": 0.63, "Si": 0.23, "Hf": 0.03, "La": 0.09, "Ba": 0.01}, "threshold_shift_V": -1.445, "largest_force_left_eV_per_angstrom": 0.059, "dopants": {"Ba": {"effective_coordination_number": 6.7, "oxygen_bond_angstrom": 2.779, "share_of_its_oxygens_on_Si": 0.29, "share_of_its_oxygens_on_Hf": 0.86}, "La": {"effective_coordination_number": 5.25, "oxygen_bond_angstrom": 2.408, "share_of_its_oxygens_on_Si": 0.46, "share_of_its_oxygens_on_Hf": 0.62}}, "Si_O_Si_bridges": 43, "oxygens_on_one_Si": 10, "O_O_bonds": 0}, "structure_from_the_learned_potentials": {"cell_angstrom": [10.5, 10.5, 28.0], "elements": "O O O Si O Si O Si O O O Si Si O Si O Si O O Si O O O Si Si O O O Si Si O Si O Si O Si O Si O Si O O Si O Si O O O O Si O O O O O O O O O O Si O Si O Si O O O O O Si O O O O O Hf O Hf Hf Hf Hf O O O O Hf O O Hf O O Hf O O Hf O O Hf O O O Hf O O O O Hf O Hf Hf O O O Hf O Hf O Hf O Hf O O Hf O O O O O O O O O O Hf Hf O Hf O Hf O O Hf O La O Ba O O O O La Ba", "tags": "000101100101110000010110110111000110101010011011010010101100001101010001111121112211212122222212221121112121221222111212111222212112112122122112111111111", "positions_angstrom": [[5.747, 2.725, 7.674], [1.735, 3.892, 5.705], [0.318, 4.396, 7.851], [6.498, 2.803, 9.166], [6.294, 5.914, 7.534], [5.056, 3.401, 12.025], [1.836, 3.82, 9.913], [0.259, 4.372, 6.224], [9.318, 0.576, 5.443], [3.062, 6.39, 13.979], [5.131, 6.697, 5.438], [7.584, 7.736, 11.068], [0.953, 4.985, 9.227], [1.158, 2.019, 11.683], [8.843, 1.992, 6.103], [10.344, 5.91, 5.821], [7.461, 5.685, 8.636], [9.013, 8.357, 6.083], [1.593, 8.544, 7.807], [6.703, 10.309, 10.23], [6.5, 4.325, 5.483], [5.908, 9.237, 9.252], [1.053, 10.04, 11.957], [5.953, 2.95, 6.084], [1.812, 7.822, 9.246], [4.042, 8.554, 16.964], [3.918, 0.04, 8.67], [10.425, 5.493, 10.396], [10.462, 6.856, 11.331], [4.39, 8.992, 8.896], [9.634, 3.344, 5.614], [9.035, 6.769, 6.285], [1.346, 0.962, 8.476], [2.048, 3.331, 11.435], [0.432, 7.983, 16.817], [6.416, 5.857, 5.904], [0.632, 7.967, 10.322], [2.049, 9.017, 6.325], [7.011, 1.252, 9.485], [10.226, 0.905, 8.506], [7.24, 6.608, 9.929], [4.352, 7.884, 7.776], [3.193, 3.701, 6.433], [1.951, 6.242, 8.929], [1.673, 5.62, 13.621], [0.735, 9.336, 5.467], [3.193, 8.488, 9.933], [4.976, 4.867, 12.649], [9.304, 1.963, 7.672], [8.73, 0.378, 14.12], [8.743, 6.346, 7.858], [9.842, 10.011, 7.78], [1.846, 4.44, 12.531], [4.4, 3.028, 5.52], [7.936, 9.293, 10.57], [3.531, 5.275, 6.914], [5.702, 3.245, 10.51], [3.552, 2.742, 11.618], [7.236, 1.981, 5.768], [2.794, 10.474, 6.432], [9.833, 9.723, 6.18], [7.792, 6.409, 5.33], [0.071, 0.762, 11.62], [9.504, 0.962, 12.79], [3.943, 6.858, 6.54], [9.919, 0.896, 10.108], [7.516, 4.09, 8.953], [6.342, 7.777, 12.073], [2.828, 7.73, 5.727], [3.059, 2.506, 7.555], [2.815, 0.906, 7.785], [5.705, 0.005, 11.489], [8.977, 7.252, 11.752], [3.779, 9.588, 13.2], [4.317, 5.653, 16.439], [0.796, 6.734, 12.73], [0.447, 5.74, 22.24], [9.726, 10.158, 15.228], [9.115, 4.019, 17.232], [0.269, 1.677, 18.49], [2.198, 8.405, 21.135], [7.446, 5.741, 22.24], [5.673, 7.802, 14.783], [7.706, 9.751, 13.62], [7.447, 6.993, 20.656], [9.269, 8.003, 18.959], [9.196, 8.404, 21.138], [6.041, 0.3, 17.766], [7.444, 4.269, 20.852], [5.693, 3.153, 21.142], [0.445, 9.519, 20.852], [9.195, 4.593, 22.667], [7.448, 0.488, 22.246], [7.444, 1.742, 20.664], [7.657, 5.464, 17.344], [0.446, 0.488, 22.246], [5.701, 9.841, 22.667], [2.196, 4.591, 22.67], [6.076, 2.224, 15.076], [1.995, 2.698, 18.853], [7.449, 9.522, 20.849], [5.592, 5.835, 18.679], [7.357, 7.095, 18.532], [5.811, 3.038, 19.014], [5.691, 1.785, 22.618], [10.412, 5.31, 17.845], [2.194, 7.033, 22.608], [0.708, 7.007, 18.522], [5.696, 7.036, 22.61], [3.945, 5.741, 22.238], [4.994, 5.904, 14.47], [3.943, 4.268, 20.85], [9.194, 9.84, 22.67], [9.198, 1.783, 22.618], [9.626, 9.458, 17.13], [7.666, 8.46, 16.966], [3.979, 7.078, 18.393], [2.194, 1.781, 22.621], [5.813, 9.292, 13.299], [5.694, 4.595, 22.664], [5.838, 9.226, 16.492], [6.173, 4.379, 15.139], [0.885, 0.036, 17.642], [2.194, 3.15, 21.145], [0.446, 6.992, 20.655], [3.946, 6.993, 20.655], [2.199, 9.839, 22.665], [1.045, 5.085, 14.975], [9.198, 7.034, 22.612], [5.756, 8.304, 18.966], [2.299, 8.272, 19.076], [0.446, 1.741, 20.663], [4.549, 2.792, 16.466], [2.399, 5.832, 18.333], [9.194, 3.153, 21.144], [5.762, 4.322, 17.298], [3.943, 1.742, 20.663], [5.699, 8.405, 21.136], [9.074, 3.02, 18.972], [3.948, 0.488, 22.245], [3.951, 9.521, 20.852], [7.33, 2.844, 16.924], [7.241, 1.617, 18.556], [0.446, 4.268, 20.853], [2.186, 4.128, 16.821], [5.572, 0.119, 15.081], [1.784, 8.801, 14.668], [7.958, 1.628, 14.765], [8.94, 0.476, 18.336], [0.112, 2.759, 16.78], [5.567, 2.364, 13.152], [3.212, 0.222, 11.499], [3.523, 0.497, 18.407]]}, "structure_after_r2SCAN": {"cell_angstrom": [10.5, 10.5, 28.0], "elements": "O O O Si O Si O Si O O O Si Si O Si O Si O O Si O O O Si Si O O O Si Si O Si O Si O Si O Si O Si O O Si O Si O O O O Si O O O O O O O O O O Si O Si O Si O O O O O Si O O O O O Hf O Hf Hf Hf Hf O O O O Hf O O Hf O O Hf O O Hf O O Hf O O O Hf O O O O Hf O Hf Hf O O O Hf O Hf O Hf O Hf O O Hf O O O O O O O O O O Hf Hf O Hf O Hf O O Hf O La O Ba O O O O La Ba", "tags": "000101100101110000010110110111000110101010011011010010101100001101010001111121112211212122222212221121112121221222111212111222212112112122122112111111111", "positions_angstrom": [[5.747, 2.725, 7.674], [1.735, 3.892, 5.705], [0.318, 4.396, 7.851], [6.489, 2.819, 9.151], [6.294, 5.914, 7.534], [4.986, 3.485, 11.925], [1.784, 3.854, 9.91], [0.259, 4.372, 6.224], [9.318, 0.576, 5.443], [2.95, 6.411, 13.871], [5.131, 6.697, 5.438], [7.514, 7.774, 11.026], [0.92, 5.019, 9.218], [1.116, 2.039, 11.639], [8.843, 1.992, 6.103], [10.344, 5.91, 5.821], [7.461, 5.685, 8.636], [9.013, 8.357, 6.083], [1.593, 8.544, 7.807], [6.672, 10.337, 10.156], [6.5, 4.325, 5.483], [5.931, 9.262, 9.14], [0.949, 10.081, 11.952], [5.953, 2.95, 6.084], [1.809, 7.831, 9.241], [3.895, 8.738, 16.703], [3.918, 0.04, 8.67], [10.351, 5.549, 10.331], [10.379, 6.921, 11.248], [4.397, 8.991, 8.891], [9.634, 3.344, 5.614], [9.035, 6.769, 6.285], [1.346, 0.962, 8.476], [1.975, 3.372, 11.431], [0.311, 8.119, 16.593], [6.416, 5.857, 5.904], [0.576, 8.018, 10.245], [2.049, 9.017, 6.325], [7.021, 1.284, 9.456], [10.226, 0.905, 8.506], [7.202, 6.625, 9.9], [4.352, 7.884, 7.776], [3.193, 3.701, 6.433], [1.949, 6.254, 8.933], [1.531, 5.701, 13.547], [0.735, 9.336, 5.467], [3.19, 8.488, 9.922], [4.882, 4.978, 12.463], [9.304, 1.963, 7.672], [8.623, 0.48, 13.976], [8.743, 6.346, 7.858], [9.842, 10.011, 7.78], [1.687, 4.447, 12.536], [4.4, 3.028, 5.52], [7.891, 9.325, 10.53], [3.531, 5.275, 6.914], [5.61, 3.278, 10.416], [3.481, 2.806, 11.603], [7.236, 1.981, 5.768], [2.794, 10.474, 6.432], [9.833, 9.723, 6.18], [7.792, 6.409, 5.33], [0.001, 0.817, 11.592], [9.391, 1.126, 12.681], [3.943, 6.858, 6.54], [9.878, 0.925, 10.076], [7.516, 4.09, 8.953], [6.244, 7.812, 11.99], [2.828, 7.73, 5.727], [3.059, 2.506, 7.555], [2.815, 0.906, 7.785], [5.602, 0.039, 11.348], [8.906, 7.3, 11.707], [3.688, 9.655, 13.065], [4.243, 5.841, 16.254], [0.732, 6.816, 12.62], [0.343, 5.947, 21.967], [9.644, 10.248, 15.027], [9.054, 4.219, 16.912], [0.151, 1.856, 18.223], [2.094, 8.612, 20.862], [7.342, 5.948, 21.967], [5.597, 7.928, 14.646], [7.619, 9.863, 13.42], [7.344, 7.2, 20.383], [9.173, 8.206, 18.709], [9.092, 8.611, 20.865], [5.949, 0.553, 17.484], [7.341, 4.476, 20.579], [5.589, 3.36, 20.869], [0.342, 9.726, 20.579], [9.091, 4.8, 22.394], [7.344, 0.695, 21.973], [7.34, 1.949, 20.391], [7.565, 5.649, 17.095], [0.342, 0.694, 21.973], [5.597, 10.048, 22.394], [2.092, 4.798, 22.396], [5.978, 2.327, 14.962], [1.889, 2.874, 18.584], [7.345, 9.729, 20.576], [5.518, 6.048, 18.466], [7.274, 7.275, 18.272], [5.719, 3.238, 18.758], [5.587, 1.992, 22.345], [10.288, 5.459, 17.683], [2.09, 7.24, 22.334], [0.613, 7.154, 18.288], [5.592, 7.243, 22.337], [3.841, 5.948, 21.965], [4.918, 6.043, 14.278], [3.839, 4.474, 20.577], [9.09, 10.046, 22.397], [9.094, 1.99, 22.345], [9.527, 9.604, 16.936], [7.58, 8.632, 16.72], [3.867, 7.256, 18.125], [2.09, 1.988, 22.348], [5.722, 9.39, 13.182], [5.59, 4.802, 22.391], [5.729, 9.384, 16.347], [6.065, 4.53, 14.935], [0.788, 0.209, 17.397], [2.09, 3.357, 20.872], [0.342, 7.199, 20.382], [3.842, 7.2, 20.381], [2.095, 10.046, 22.392], [0.817, 5.251, 14.886], [9.095, 7.241, 22.339], [5.66, 8.525, 18.631], [2.198, 8.448, 18.804], [0.342, 1.948, 20.39], [4.414, 2.964, 16.259], [2.302, 5.998, 18.086], [9.09, 3.36, 20.87], [5.691, 4.53, 17.095], [3.839, 1.949, 20.39], [5.595, 8.612, 20.862], [8.972, 3.218, 18.679], [3.844, 0.695, 21.972], [3.847, 9.728, 20.578], [7.234, 3.054, 16.679], [7.174, 1.832, 18.306], [0.342, 4.474, 20.58], [2.142, 4.253, 16.615], [5.466, 0.235, 14.876], [1.669, 8.907, 14.529], [7.855, 1.698, 14.669], [8.838, 0.653, 18.103], [0.025, 2.914, 16.509], [5.557, 2.468, 13.024], [3.113, 0.287, 11.397], [3.414, 0.689, 18.158]]}, "run_times": ["melt and quench of 2 cells with the learned potential PET-MAD, 64 runs (153 atoms): 1,863 to 4,908 s each on 4 vCPUs (AMD EPYC, Intel Xeon).", "r²SCAN relaxation, 128 runs (153 atoms): 119 to 816 s each on 16 vCPUs (AMD EPYC, Intel Xeon).", "HSE06 single point, 4 runs (153 atoms): 329 to 444 s each on 16 vCPUs (AMD EPYC)."]}